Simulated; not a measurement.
{"formula": "MnPt2Au", "space_group": "I4/mmm", "property": "plasma frequency and Fermi velocity", "method": {"name": "r²SCAN", "program": "The DFT code and BoltzTraP2 26.3.1", "known_error": "In our tests on 28 metals, its plasma frequencies missed the measured ones by 13% in the median and were mostly too high, most of all in the magnets Fe and FeSn, at 1.7 and 2.6 times the measured."}, "notes": ["BoltzTraP2 interpolated the bands from 400 irreducible k-points. The sums over the Fermi surface are at 300 K, without spin–orbit coupling. The plasma frequency is Drude's, unscreened. All electrons are taken to have one mean free path λ, which isn't calculated. Correlations that make electrons heavier are left out.", "These are the figures of the magnetic order that is given, and can change much with that order.", "The remaining notes are on the crystal's structure and ground state.", "r²SCAN can give a metal moments that are too large, or that the real one lacks, and can choose the wrong order."], "values": {"plasma_frequency_eV": 4.51, "rms_fermi_velocity_1e5_m_per_s": 4.94, "resistivity_times_mean_free_path_1e-16_ohm_m2": 13.0, "lowest_plasma_frequency_eV": 3.8, "highest_plasma_frequency_eV": 4.83, "resistivity_times_mean_free_path_along_best_axis_1e-16_ohm_m2": 11.8, "resistivity_times_mean_free_path_along_worst_axis_1e-16_ohm_m2": 16.0}, "structure": {"cell": {"a": 3.977, "c": 7.902}, "sites": [["Mn", "2a", 0, 0, 0], ["Pt", "4d", 0, 0.5, 0.25], ["Au", "2b", 0, 0, 0.5]], "relaxed_in": "r²SCAN", "starting_structure": "a calculated one from the Alexandria database"}, "ground_state": {"method": "r²SCAN", "program": "dft", "energy_above_hull_meV_per_atom": 60, "magnetic_order": "antiferromagnetic"}, "notes_on_the_results": {"notes": ["The plasma frequency is 4.83 eV in the ab plane and 3.80 along c, with a root mean square of 4.51. On their own k-mesh, these sums have 0.50 states per eV and atom at the Fermi level.", "The resistivity times λ is 11.8 × 10⁻¹⁶ Ω m² in the ab plane and 16.0 along c, with a harmonic mean of 13.0."]}, "run_times": {"this_property": ["r²SCAN single point with band energies, 5 runs (8 atoms, 810 k-points, spin-polarised): from 16 s (bands at 165 k-points) to 47 s (bands at 320 k-points) on 16 vCPUs (Intel Xeon), summing to 2.6 min.", "BoltzTraP2, band interpolation and Boltzmann transport, 3 runs (8 atoms, 16 bands): from 16 s (165 irreducible k-points) to 19 s (400 irreducible k-points) on 4 vCPUs (AMD EPYC), summing to 54 s.", "Together these used 45 vCPU-minutes."]}}